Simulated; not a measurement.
{"formula": "Ga2S3", "space_group": "Imm2", "property": "point defect", "of": {"defect": "S on Ga's site"}, "method": {"name": "r²SCAN supercell at one k-point, searched from several starting structures in PBEsol, corrected for its size, and set against HSE06's band edges", "program": "VASP 6.6.1, with our DFT code for the band edges and the permittivity, and pydefect 0.10.1 for the correction"}, "notes": ["Charges from +3 to −3 were calculated, in a supercell of 50 atoms whose images lie 11.1 Å apart. There, at one mean-value k-point, away from Γ, VASP relaxed 23 defect structures with PBEsol, and then, with r²SCAN, the best at each charge that the defect held. A relaxation stops, often at its first step in the second functional, once it is predicted to gain under 4 meV more in the first or 8 meV in the second, and that gain is counted. One that runs out of steps may have up to 50 meV left. The size correction (after Kumagai and Oba) uses a static permittivity of 7.8 to 11.1 by axis.", "Only the nearest neighbours are listed, so longer bonds may be left out.", "The remaining notes are on the crystal's structure and ground state.", "The gap in r²SCAN is typically 20 to 30% too narrow, by our tests."], "caution": "Some of these results are doubtful; see the notes after them.", "structure": {"cell": {"a": 3.677, "b": 11.139, "c": 5.365}, "sites": [["Ga", "4d", 0, 0.1592, 0], ["S", "2a", 0, 0, 0.2434], ["S", "4d", 0, 0.3337, 0.236]], "relaxed_in": "r²SCAN", "starting_structure": "a calculated one from the Alexandria database"}, "values": {"stable_charges": null, "transition_levels": null, "formation_energy_with_fermi_level_at_valence_band_top_eV": null, "formation_energy_with_fermi_level_in_mid_gap_eV": null}, "ground_state": {"method": "r²SCAN", "program": "our DFT code", "energy_above_hull_meV_per_atom": 0, "magnetic_order": "none"}, "notes_on_the_results": {"notes": ["The band edges are HSE06's, by our DFT code, 2.6 eV apart. Aligned by the mean electrostatic potential, HSE06's valence-band top lies 0.43 eV below r²SCAN's, and its conduction-band bottom 0.20 eV above r²SCAN's, whose gap is 1.95 eV with the supercell's settings. Unless it is said below, a deep level stays put while those edges move, so its depth changes by that edge's shift.", "The defect's levels aren't settled, since at a charge of +3 the whole cell rearranged. Started from the same rearrangement, the perfect supercell gains nothing that matters in PBEsol, so the rearrangement is the defect's own, and reaches too far for this cell.", "The study goes on without counting those runs of the defect, so none of the numbers below is settled. That leaves no calculated state at a charge of +3, though one there may be stable. It may lie far lower, so any formation energy below may be far too high, and any charge beyond those that were calculated is a guess. As the Fermi level rises through the gap, the defect's charge goes from +1 to 0, then −1, then −3. (+1/0) isn't settled: it comes out 0.10 eV above the valence-band top and 2.48 eV below the conduction-band bottom, but would move towards the trapped hole's level by as much as that one is too deep. The crossing (+1/−1) doesn't depend on that, and lies 0.46 eV above the valence-band top. (0/−1) lies 0.81 eV above the valence-band top and 1.77 eV below the conduction-band bottom: its hole traps itself on a pair of S that were 3.25 Å apart. That comes from the closed shell's own orbital, counted from the band edge, which avoids the self-interaction that spreads such a carrier. This level moves with that edge, so HSE06's shift is no part of its depth. In our tests a carrier that spreads this far over its neighbours came out 0.2 to 0.3 eV too deep in a cell of the usual size. (−1/−3) lies 1.55 eV above the valence-band top and 1.04 eV below the conduction-band bottom. It takes more than one electron at once, but there the charge −2 lies 0.05 eV higher, so near that a negative U isn't shown.", "At a charge of +1, it has 2 S at 1.97 to 2.36 Å, where Ga had 4 S at 2.20 to 2.32 Å (of which 2 S are now 2.58 to 2.61 Å away). At a charge of −1, it has 3 S at 2.03 to 2.51 Å, where Ga had 4 S at 2.20 to 2.32 Å (of which 1 S is now 3.25 Å away), and lies 0.8 Å off the site. At a charge of −3, it has 1 S at 2.04 Å and 1 Ga at 2.32 Å, where Ga had 4 S at 2.20 to 2.32 Å (of which 3 S are now 2.81 to 3.50 Å away), and lies 1.4 Å off the site, and one Ga atom has moved 1.4 Å towards the defect's site. At a charge of 0 the defect has the trapped hole. It is shared by two S, which close from 3.25 to 2.91 Å and hold 35% and 20% of its orbital. Another bond of 2.42 Å, between two S, shortens by 0.24 Å.", "Formation energy, not settled: 1.57 eV with the Fermi level in mid-gap (1.95 eV at the valence-band top and −1.79 eV at the conduction-band bottom), under the conditions of growth that favour the defect most, with chemical potentials, counted from the elements at 0 K, of 0.00 eV for S and −2.02 eV for Ga, in equilibrium with elemental S. Under the conditions that favour it least, it costs 2.35 eV more. Where the energy is below zero, the defect would form until it had moved the Fermi level.", "At a charge of −3 the defect can capture a hole from the valence-band top, which frees 1.50 eV. Its luminescence isn't settled, since its levels aren't, so these numbers are only for information. The atoms then move, by 5.2 amu^½ Å in mass-weighted distance, and give 0.51 eV to phonons, so the emission peaks at 0.99 eV. Of that relaxation, 0.15 eV is the correction for the cell's size, mostly for the ions' polarisation beyond it. The motion and its forces are only those within the cell. By the forces that set off that motion, the phonons' mean energy is 15 meV, and so the Huang–Rhys factor is 35. That makes the band 0.20 eV wide at half its height in the cold, and 0.39 eV at 300 K. The two states' parabolas cross 0.47 eV up, which is the classical barrier to capture without light. Any error in HSE06's gap passes into these energies. This capture is at the level (−2/−3), 1.50 eV above the valence-band top and 1.08 eV below the conduction-band bottom. That isn't among the levels above, since the state at a charge of −2 misses being stable by 0.05 eV where it comes nearest. In that state, with one unpaired electron and 78% of the atoms' spin on three S, it has 1 S at 2.02 Å and 1 Ga at 2.42 Å, where Ga had 4 S at 2.20 to 2.32 Å (of which 3 S are now 2.77 to 3.35 Å away), and lies 1.0 Å off the site, and one Ga atom has moved 1.0 Å towards the defect's site.", "At a charge of +3 at least one starting structure didn't settle, or rearranged the whole cell, and is left out.", "These further numbers aren't settled. A state at a charge of +3 isn't counted, since the whole cell rearranged. If it is counted, then by r²SCAN's own states, at +3, +1, 0, −1, −2 and −3, without the trapped one, (+3/0) lies 0.20 eV above the valence-band top.", "Another form of this crystal is 3 meV per atom lower, so this one may be unstable to a distortion that this supercell can't hold."], "on_the_method": {"known_error": "This sort of defect wasn't checked systematically, but donors' levels deeper than 0.1 eV were 0.4 eV from measured ones on average, and anion vacancies' 0.6 eV; formation energies were 0.5 eV off for Schottky and Frenkel pairs, nearly all in halides, and a like calculation of neutral oxygen vacancies was 0.8 eV off."}}, "run_times": {"this_property": ["Our DFT code, r²SCAN single point (5 atoms, 72 k-points): 5 s on 4 vCPUs (AMD EPYC).", "Our DFT code, HSE06 single point with band energies (5 atoms, 72 k-points, bands at 2 k-points): 21 s on 16 vCPUs (AMD EPYC).", "Our DFT code, r²SCAN single point with band energies (5 atoms, 243 k-points, bands at 4 k-points): 7 s on 4 vCPUs (AMD EPYC).", "Our DFT code, r²SCAN DFPT Γ-point phonons, permittivity and Born charges with their ground state (5 atoms, 128 k-points, further k-points of its own for the field's response): 19 s on 16 vCPUs (AMD EPYC).", "pydefect, finite-size charge corrections, 35 runs: 2 to 4 s each on 4 vCPUs, summing to 92 s.", "Its runs, timed or not, include those on the perfect crystal, and any on an element, but not those behind its hull of competing phases."]}}